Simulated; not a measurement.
{"formula": "LaFeN3", "space_group": "P2_1/m", "property": "magnetic ground state among collinear orders", "method": {"name": "r²SCAN", "program": "dft", "known_error": "On metals of V to Ni other than oxides and halides in our tests, it told rightly whether a magnet has a net moment or is an antiferromagnet in 82 of 96, made strong magnets' net moments 14% too large on average, and gave moments to 13 of 22 that have no magnetic order. Its competing phases and elements may have used any of our builds. Put on one zero, their energies agreed within 0.13 meV per atom in nine of ten, but about one magnetic run in fifty ended in another state."}, "notes": ["The moments are spins alone, and a site's is that within a sphere whose radius is about 0.4 of its atom's shortest bond.", "A label such as N3 counts that element's sites, in the structure's order.", "Plain r²SCAN's moments in the antiferromagnetic metals that we tested were about right where the measured ones are large, but 1 to 2 μB too high where those are about 2 μB or less. Plain r²SCAN also gives moments, small or large, to many metals that have no magnetic order."], "caution": "Some of these results are doubtful; see the notes after them.", "structure": {"cell": {"a": 3.941, "b": 5.612, "c": 6.097, "beta": 103.08}, "sites": [["La", "2e", 0.4328, 0.25, 0.7596], ["Fe", "2e", 0.1196, 0.25, 0.1905], ["N", "2a", 0, 0, 0], ["N", "2e", 0.5435, 0.25, 0.3722], ["N", "2e", 0.8695, 0.25, 0.4442]], "relaxed_in": "r²SCAN", "starting_structure": "a calculated one from the Alexandria database"}, "values": {"magnetic_order": "antiferromagnetic", "kind_of_order_is_decided_in_this_method": true, "net_moment_μB_per_formula_unit": 0.0, "site_moments_μB": {"Fe": [2.3, -2.3], "N3": [0.08, -0.08], "N2": [0.06, -0.06]}, "list_of_orders": [{"order": "spins opposed in all of the Fe–Fe pairs at 3.61 Å, none at 3.94 Å and all at 5.04 Å", "energy_meV_per_magnetic_atom": -124}, {"order": "spins opposed in all of the Fe–Fe pairs at 3.61 Å, none at 3.94 Å and none at 5.04 Å", "energy_meV_per_magnetic_atom": -100}, {"order": "the ground state's order (spins opposed in all of the Fe–Fe pairs at 3.61 Å, all at 3.94 Å and half at 5.04 Å)", "energy_meV_per_magnetic_atom": -68}, {"order": "spins opposed in none of the Fe–Fe pairs at 3.61 Å, none at 3.94 Å and all at 5.04 Å", "energy_meV_per_magnetic_atom": -6.6}, {"order": "parallel spins", "energy_meV_per_magnetic_atom": 0}]}, "ground_state": {"method": "r²SCAN", "program": "dft", "energy_above_hull_meV_per_atom": 195}, "notes_on_the_results": {"notes": ["By their coarse meshes of k-points, the list's energies can be several meV off.", "The crystal's relaxation began in space group Cmcm with 10 atoms in the primitive cell, and didn't keep that symmetry.", "Another structure of this formula, one built by analogy with a form of LaMnN₃, in space group C2/m, lies 30 meV per atom below the crystal.", "Spins are opposed in all of the Fe–Fe pairs at 3.63 Å and in all at 3.94 Å. The spins form (101) layers 1.1 to 1.8 Å apart, two up and two down. The pairs that N bridges at over 140° are Fe–N–Fe at 3.63 Å (180°), all opposed.", "This is the lowest state found from 22 collinear starts. The list's distances and energies, per Fe, are from rougher runs with fewer k-points, on one structure from earlier in the search, far from the final one. With the two compared states relaxed and with the full k-points, this state lies 188 meV per Fe below parallel spins. The order that is lowest in the list ends 70 meV per Fe above this one. The list leaves out further states, from +66 up.", "This order ends lower than in the list, after a relaxation that strains the crystal by up to 5.2% and shifts atoms by up to 0.21 Å.", "The ground state's bands, in r²SCAN, touch or overlap only slightly, and that functional can close a real gap."]}}